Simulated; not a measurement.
{"formula": "Bi(BF4)3", "space_group": "P6_3/m", "property": "point defect", "of": {"defect": "Er on Bi's site"}, "method": {"name": "r²SCAN supercell at one k-point, searched from several starting structures in PBEsol, corrected for its size, and set against HSE06's band edges, with the 4f electrons of Er held in the core, as many as Er³⁺ has", "program": "VASP 6.6.1, with our DFT code for the band edges and the permittivity, and pydefect 0.10.1 for the correction", "known_error": "This sort of defect wasn't checked systematically, but donors' levels deeper than 0.1 eV were 0.4 eV from measured ones on average, and anion vacancies' 0.6 eV; any level at which the 4f shell of Er gains or loses an electron is missing, and so is any charge that needs one; formation energies were 0.5 eV off for Schottky and Frenkel pairs, nearly all in halides, and a like calculation of neutral oxygen vacancies was 0.8 eV off."}, "notes": ["Charges from +2 to −4 were calculated, in a supercell of 96 atoms whose images lie 10.6 Å apart. There, at one mean-value k-point, away from Γ, VASP relaxed 23 defect structures with PBEsol, and then, with r²SCAN, the best at each charge that the defect held. A relaxation stops, often at its first step in the second functional, once it is predicted to gain under 4 meV more in the first or 8 meV in the second, and that gain is counted. One that runs out of steps may have up to 50 meV left. The size correction (after Kumagai and Oba) uses a static permittivity of 7.1 to 12.9 by axis.", "The band edges are HSE06's, by our DFT code, 8.0 eV apart. Aligned by the mean electrostatic potential, HSE06's valence-band top lies 0.99 eV below r²SCAN's, and its conduction-band bottom 0.28 eV above r²SCAN's, whose gap is 6.68 eV with the supercell's settings. These values leave out spin–orbit coupling, which narrows the ground state's gap by 1.62 eV. Unless it is said below, a deep level stays put while those edges move, so its depth changes by that edge's shift.", "An electron that might trap itself beside it wasn't sought. Only the nearest neighbours are listed, so longer bonds may be left out.", "The remaining notes are on the crystal's structure and ground state.", "Without spin–orbit coupling, the gap in r²SCAN of a compound of Pb, Bi or Po can be far wider than the real one, as it is in PbTe and Bi₂Te₃.", "With spin–orbit coupling a gap in r²SCAN is usually too narrow, so it needn't be nearer the real one than the gap without."], "caution": "Some of these results are doubtful; see the notes after them.", "values": {"stable_charges": null, "transition_levels": null, "formation_energy_with_fermi_level_at_valence_band_top_eV": null, "formation_energy_with_fermi_level_in_mid_gap_eV": null}, "structure": {"cell": {"a": 8.947, "c": 5.754}, "sites": [["Bi", "2c", "1/3", "2/3", 0.25], ["B", "6h", 0.3836, 0.0923, 0.25], ["F", "6h", 0.0245, 0.4738, 0.25], ["F", "6h", 0.2123, 0.0115, 0.25], ["F", "12i", 0.2018, 0.7456, 0.5515]], "relaxed_in": "r²SCAN", "starting_structure": "a guess, made by putting other elements into another crystal's structure, and relaxing or resizing it with learned potentials"}, "ground_state": {"method": "r²SCAN", "program": "our DFT code", "energy_above_hull_meV_per_atom": 0, "magnetic_order": "none"}, "notes_on_the_results": {"notes": ["The defect's levels aren't settled, since at a charge of +2, −2 and −3 a run didn't finish or didn't settle.", "The study goes on without counting those runs of the defect, so none of the numbers below is settled. That leaves no calculated state at a charge of +2, −2 and −3, though one there may be stable. It may lie far lower, so any formation energy below may be far too high, and any charge beyond those that were calculated is a guess. As the Fermi level rises through the gap, the defect's charge goes from +1 to 0, then −1. (+1/0) lies 2.20 eV above the valence-band top and 5.76 eV below the conduction-band bottom: its hole traps itself on a single F (one with 1 B neighbour). That comes from the closed shell's own orbital, counted from the band edge, which avoids the self-interaction that spreads such a carrier. This level moves with that edge, so HSE06's shift is no part of its depth. This study doesn't try the perfect crystal, which may trap a hole as deeply by itself. (0/−1) lies 6.85 eV above the valence-band top and 1.10 eV below the conduction-band bottom.", "At a charge of 0, it has 9 F at 2.28 to 2.33 Å, where Bi had 9 F at 2.39 to 2.42 Å. At a charge of −1, with one unpaired electron and 87% of the atoms' spin on one Bi, it has 9 F at 2.22 to 2.36 Å, where Bi had 9 F at 2.39 to 2.42 Å, and one F atom has moved 0.8 Å off its site. At a charge of +1 the defect has the trapped hole. 96% of its orbital is on one F. The F's bond to B, of 1.33 Å, lengthens by 0.38 Å.", "Formation energy, not settled: 0.22 eV with the Fermi level in mid-gap (−1.98 eV at the valence-band top and −0.89 eV at the conduction-band bottom), under the conditions of growth that favour the defect most, with chemical potentials, counted from the elements at 0 K, of −15.58 eV for Er and −7.71 eV for Bi, in equilibrium with solid Er(BF₄)₃ (structure by analogy). Where the energy is below zero, the defect would form until it had moved the Fermi level.", "At a charge of +1 the defect can capture an electron from the conduction-band bottom, which frees 5.76 eV. Its luminescence isn't settled, since its levels aren't, so these numbers are only for information. The atoms then move, by 5.3 amu^½ Å in mass-weighted distance, and give 2.76 eV to phonons, so the emission peaks at 2.99 eV. Of that relaxation, 0.61 eV is the correction for the cell's size, mostly for the ions' polarisation beyond it. The motion and its forces are only those within the cell. By the forces that set off that motion, the phonons' mean energy is 81 meV, and so the Huang–Rhys factor is 34. That makes the band 1.11 eV wide at half its height in the cold, and 1.16 eV at 300 K. The two states' parabolas cross 0.81 eV up, which is the classical barrier to capture without light. Any error in HSE06's gap passes into these energies.", "At a charge of +2, −2, −3 and −4 at least one starting structure didn't settle, or rearranged the whole cell, and is left out. The 4f electrons of Er are held in the core, so any band edge, level or trapping that they would bring is left out."]}, "run_times": {"this_property": ["Our DFT code, HSE06 single point with band energies (32 atoms, 36 k-points, bands at 1 k-point): 1.9 min on 16 vCPUs (AMD EPYC).", "Our DFT code, r²SCAN single point with band energies (32 atoms, 80 k-points, bands at 4 k-points): 8 s on 16 vCPUs (AMD EPYC).", "Our DFT code, r²SCAN DFPT Γ-point phonons, permittivity and Born charges with their ground state (32 atoms, 36 k-points, further k-points of its own for the field's response): 67 s on 16 vCPUs (AMD EPYC).", "pydefect, finite-size charge corrections, 20 runs: 2 to 4 s each on 4 vCPUs, summing to 51 s.", "Its runs, timed or not, include those on the perfect crystal, and any on an element, but not those behind its hull of competing phases."]}}